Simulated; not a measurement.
{"formula": "Au2ZrGa", "space_group": "Fm-3m", "property": "optical response and colour of a metal", "method": {"name": "r²SCAN", "program": "dft", "known_error": "In our tests on 21 metals, its reflectance near 633 nm missed the measured one by 4 percentage points in the median, but by 19 to 28 in copper, TiN and AuAl₂, and in an earlier test by 38 in VN."}, "notes": ["The spectrum is that of independent particles, without local fields or spin–orbit coupling. The free electrons' damping isn't calculated, but taken as 0.1 eV. The transitions between bands are smeared by 0.1 eV, and their lifetimes, which would smooth peaks and dips, are left out.", "A reflectance is a flat surface's at normal incidence, and the colour is that of its mirror reflection in daylight. They and ε are means over polarisations. The film is free-standing and has that mean ε, and the sunlight is AM1.5G. The sphere is far smaller than the wavelength, and a value for a range is a mean over photon energy. The dip is the lowest clear local minimum from 390 to 750 nm, and its place is only rough.", "r²SCAN puts the filled d bands of Au too high, so any transitions from them begin too low, in a true metal by some tenths of an eV.", "The lowest plasmon is taken as the first energy at which ε₁ rises through zero with an ε₂ under 2, or under 5 if that zero is sharp. The strongest peak of energy loss can lie far higher. Over 8 eV ε₁ often grazes zero, so the plasmon can be many eV wide, and another zero could have counted. Its energy hasn't been tested against measurement."], "values": {"unscreened_plasma_energy_of_free_electrons_eV": 5.64, "lowest_plasmon_eV": 12.88, "interband_onset_eV": null, "reflectance_percent": {"450 nm": 52, "550 nm": 60, "633 nm": 66, "650 nm": 67}, "permittivity_at_633_nm": {"ε1": -11, "ε2": 21}, "dip_in_reflectance": {"wavelength_nm": 410, "reflectance_percent": 43}, "interband_ε2": {"0.5 eV": 12, "0.75 eV": 12, "1 eV": 22, "1.25 eV": 46, "1.5 eV": 48, "2 eV": 20, "3 eV": 10, "5 eV": 9.7}, "plasmonic_quality_−ε1/ε2_at_633_nm": 0.51, "colour_CIELAB": {"L*": 82, "a*": 2, "b*": 9, "C*": 9}, "sunlight_absorbed_by_an_opaque_piece_percent": 37, "daylight_through_a_10_nm_film_percent": 26, "absorption_of_a_small_sphere_in_water_um2_per_um3": {"400 to 700 nm": 18, "700 to 1350 nm": 3.2}, "mean_interband_ε2_from_800_to_2500_nm": 29}, "structure": {"cell": {"a": 6.619}, "sites": [["Au", "8c", 0.25, 0.25, 0.25], ["Zr", "4a", 0, 0, 0], ["Ga", "4b", 0.5, 0.5, 0.5]], "relaxed_in": "r²SCAN", "starting_structure": "a calculated one from the Alexandria database"}, "ground_state": {"method": "r²SCAN", "program": "dft", "energy_above_hull_meV_per_atom": 95, "magnetic_order": "none"}, "notes_on_the_results": {"notes": ["The mean ε₁ first rises through zero at 0.87 eV, but with an ε₂ of 18 that is too damped to count as a plasmon. The lowest zero that is sharp, or has little loss, is the plasmon at 12.88 eV.", "Up to 8 eV, the mean ε₂ of the transitions between bands has a local peak of 51 at 1.4 eV. It is already over 1 at 0.3 eV, the lowest energy that is looked at, so no onset is given. A clear window, in which it stays under 1 just above the plasmon, is looked for only where the plasmon lies under 5 eV.", "Between 0.5 and 5 eV, a small sphere of it in water absorbs with its most prominent peak at 4.01 eV, where its cross-section for each volume is 45 μm² per μm³ and ε is −0.95 + 8.8i. The sphere's plasmon needs ε₁ near −3.5 and a small ε₂."]}, "run_times": {"this_property": ["r²SCAN single point with independent-particle optics (4 atoms, 9×9×9 k-mesh, 59 bands, k·p interpolation between the k-points): 29 s on 4 vCPUs (Intel Xeon)."]}}